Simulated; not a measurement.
{"formula": "Ti2Co3In", "space_group": "P-3m1", "property": "electric field gradients and quadrupole couplings", "method": {"name": "r²SCAN", "program": "dft", "known_error": "In our tests on 74 crystals, none a known magnet or with a U, 83 quadrupole couplings lay typically 10% from the measured ones, but small ones can be far off, and in four salts with nearly degenerate d orbitals Fe's Mössbauer splittings were mostly 1.6 to 3 times too large."}, "notes": ["The gradients are for atoms at rest. Vzz is the tensor's principal value of largest size. A coupling is the size of eQVzz/h, for the isotope's tabulated quadrupole moment Q (Stone, IAEA, INDC(NDS)-0833, 2021). A site's number counts its element's sites in the structure's order.", "Spin–orbit coupling is left out, which can move the gradients at and beside In. In our tests it moved some heavy elements' by next to nothing, and Bi's in Bi₂Se₃ by over half.", "The gradients are those of the magnetic state, whose order, uneven filling of the orbitals or slight distortion can give a site a gradient or an asymmetry that the structure's symmetry forbids. Where it makes a site's atoms differ, the largest is given. An NQR line leaves out the hyperfine field of that order, which would split it.", "The remaining notes are on the crystal's structure and ground state.", "r²SCAN puts the magnetic metals Cr, Fe and Co too low in energy beside many of their compounds, so one that has been made can seem unstable, most of all where that element is among its competing phases.", "r²SCAN can give a metal moments that are too large, or that the real one lacks, and can choose the wrong order."], "caution": "The crystal's structure or ground state is in some doubt; see the notes after the results.", "values": {"sites": {"Ti1": {"Vzz_1e21_V_per_m2": -0.85, "asymmetry": 0.0, "isotope": "49Ti", "quadrupole_coupling_size_MHz": 5.07, "highest_NQR_line_MHz": 1.09}, "Ti2": {"Vzz_1e21_V_per_m2": 2.03, "asymmetry": 0.0, "isotope": "49Ti", "quadrupole_coupling_size_MHz": 12.1, "highest_NQR_line_MHz": 2.6}, "Ti3": {"Vzz_1e21_V_per_m2": -0.86, "asymmetry": 0.0, "isotope": "49Ti", "quadrupole_coupling_size_MHz": 5.11, "highest_NQR_line_MHz": 1.09}, "Co1": {"Vzz_1e21_V_per_m2": 1.43, "asymmetry": 0.0, "isotope": "59Co", "quadrupole_coupling_size_MHz": 14.6, "highest_NQR_line_MHz": 3.12}, "Co2": {"Vzz_1e21_V_per_m2": 0.66, "asymmetry": 0.0, "isotope": "59Co", "quadrupole_coupling_size_MHz": 6.67, "highest_NQR_line_MHz": 1.43}, "Co3": {"Vzz_1e21_V_per_m2": -0.73, "asymmetry": 0.0, "isotope": "59Co", "quadrupole_coupling_size_MHz": 7.44, "highest_NQR_line_MHz": 1.59}, "In": {"Vzz_1e21_V_per_m2": 1.23, "asymmetry": 0.0, "Vzz_axis": "along c (towards a neighbouring Co)", "isotope": "115In", "quadrupole_coupling_size_MHz": 22.9, "highest_NQR_line_MHz": 3.82}}}, "structure": {"cell": {"a": 4.252, "c": 10.496}, "sites": [["Ti", "1a", 0, 0, 0], ["Ti", "1b", 0, 0, 0.5], ["Ti", "2d", "1/3", "2/3", 0.1697], ["Co", "2c", 0, 0, 0.237], ["Co", "2d", "1/3", "2/3", 0.418], ["Co", "2d", "1/3", "2/3", 0.9262], ["In", "2d", "1/3", "2/3", 0.6684]], "relaxed_in": "r²SCAN", "starting_structure": "a guess, made by putting other elements into another crystal's structure, and relaxing or resizing it with learned potentials"}, "ground_state": {"method": "r²SCAN", "program": "dft", "energy_above_hull_meV_per_atom": 12, "magnetic_order": "ferromagnetic", "kind_of_order_is_decided_in_this_method": false}, "notes_on_the_results": {"notes": ["By Löwdin's projections, In's p orbital along the axis of Vzz holds 0.98 electrons, and the two across it 0.98 each on average. These counts move charge from anions to cations, so they compare only between sites with like neighbours, and to about 0.03 electron. In our tests an imbalance of under 0.2 electron followed the gradient poorly.", "At Ti1, Ti2, Ti3, Co1, Co2 and Co3, a coarser mesh of k-points may change the gradient by up to a quarter, or by 0.04 × 10²¹ V/m² where it is small.", "The remaining notes are on the crystal's structure and ground state.", "Learned potentials relaxed some other structures of this formula and put them higher, and DFT didn't calculate them, so one may still be lower.", "The magnetic order is undecided, since the lowest states are too close to rank with confidence."]}, "run_times": {"this_property": ["r²SCAN single point with electric field gradients, 2 runs (12 atoms, spin-polarised): 42 s (1,125 k-points) and 43 s (576 k-points) on 16 vCPUs (AMD EPYC).", "r²SCAN single point (12 atoms, 576 k-points, spin-polarised): 50 s on 16 vCPUs (AMD EPYC).", "Together these used 36 vCPU-minutes."]}}